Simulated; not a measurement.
{"formula": "CaZrZn17", "space_group": "R3m", "property": "plasma frequency and Fermi velocity", "method": {"name": "r²SCAN", "program": "The DFT code and BoltzTraP2 26.3.1", "known_error": "In our tests on 28 metals, its plasma frequencies missed the measured ones by 13% in the median and were mostly too high, most of all in the magnets Fe and FeSn, at 1.7 and 2.6 times the measured."}, "notes": ["BoltzTraP2 interpolated the bands from 552 irreducible k-points. The sums over the Fermi surface are at 300 K, without spin–orbit coupling. The plasma frequency is Drude's, unscreened. All electrons are taken to have one mean free path λ, which isn't calculated. Correlations that make electrons heavier are left out."], "values": {"plasma_frequency_eV": 3.76, "rms_fermi_velocity_1e5_m_per_s": 6.09, "resistivity_times_mean_free_path_1e-16_ohm_m2": 22.3, "lowest_plasma_frequency_eV": 3.75, "highest_plasma_frequency_eV": 3.8, "resistivity_times_mean_free_path_along_best_axis_1e-16_ohm_m2": 22.1, "resistivity_times_mean_free_path_along_worst_axis_1e-16_ohm_m2": 22.6}, "structure": {"cell": {"a": 8.797, "c": 12.918}, "sites": [["Ca", "3a", 0, 0, 0.0002], ["Zr", "3a", 0, 0, 0.3321], ["Zn", "3a", 0, 0, 0.5605], ["Zn", "3a", 0, 0, 0.7604], ["Zn", "9b", 0.1661, 0.8339, 0.1492], ["Zn", "9b", 0.1686, 0.8314, 0.4977], ["Zn", "9b", 0.1755, 0.8245, 0.8439], ["Zn", "18c", 0.0354, 0.3668, 0.3307]], "relaxed_in": "r²SCAN", "starting_structure": "a calculated one from the Alexandria database"}, "ground_state": {"method": "r²SCAN", "program": "dft", "energy_above_hull_meV_per_atom": 19, "magnetic_order": "none"}, "notes_on_the_results": {"notes": ["The plasma frequency is 3.75 eV in the ab plane and 3.80 along c, with a root mean square of 3.76. On their own k-mesh, these sums have 0.22 states per eV and atom at the Fermi level.", "The resistivity times λ is 22.1 × 10⁻¹⁶ Ω m² in the ab plane and 22.6 along c, with a harmonic mean of 22.3."]}, "run_times": {"this_property": ["r²SCAN single point with band energies, 7 runs (19 atoms, 175 k-points): from 19 s (bands at 44 k-points) to 1.8 min (bands at 552 k-points) on 16 vCPUs (AMD EPYC), summing to 7.7 min.", "BoltzTraP2, band interpolation and Boltzmann transport, 4 runs (19 atoms, 6 bands): from 3 s (44 irreducible k-points) to 6 s (552 irreducible k-points) on 4 vCPUs (Intel Xeon), summing to 17 s.", "Together these used 2.1 vCPU-hours."]}}